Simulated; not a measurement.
{"formula": "Ba2AuZnN", "space_group": "P2_1/m", "property": "electric field gradients and quadrupole couplings", "method": {"name": "r²SCAN+rVV10", "program": "dft", "known_error": "These runs use's own PAW data, which differ from the ground state's."}, "notes": ["The gradients are for atoms at rest. Vzz is the tensor's principal value of largest size. A coupling is the size of eQVzz/h, for the isotope's tabulated quadrupole moment Q (Stone, IAEA, INDC(NDS)-0833, 2021). A site's number counts its element's sites in the structure's order.", "Spin–orbit coupling is left out, which can move the gradients at and beside Au. In our tests it moved some heavy elements' by next to nothing, and Bi's in Bi₂Se₃ by over half."], "caution": "Some of these results are doubtful; see the notes after them.", "structure": {"cell": {"a": 7.015, "b": 4.376, "c": 8.93, "beta": 109.28}, "sites": [["Ba", "2e", 0.1636, 0.25, 0.3722], ["Ba", "2e", 0.2161, 0.25, 0.969], ["Au", "2e", 0.6529, 0.25, 0.3094], ["Zn", "2e", 0.5418, 0.25, 0.7268], ["N", "2e", 0.8294, 0.25, 0.8283]], "relaxed_in": "r²SCAN+rVV10", "starting_structure": "a calculated one from the Alexandria database"}, "values": {"sites": {"Ba1": {"Vzz_1e21_V_per_m2": 8.97, "asymmetry": 0.58, "isotope": "137Ba", "quadrupole_coupling_size_MHz": 51.2, "highest_NQR_line_MHz": 27.0}, "Ba2": {"Vzz_1e21_V_per_m2": 2.51, "asymmetry": 0.6, "isotope": "137Ba", "quadrupole_coupling_size_MHz": 14.3, "highest_NQR_line_MHz": 7.59}, "Au": {"Vzz_1e21_V_per_m2": -36.0, "asymmetry": 0.72, "Vzz_axis": "along b", "isotope": "197Au", "quadrupole_coupling_size_MHz": 476, "highest_NQR_line_MHz": 258}, "Zn": {"Vzz_1e21_V_per_m2": -13.6, "asymmetry": 0.71, "isotope": "67Zn", "quadrupole_coupling_size_MHz": 40.1, "highest_NQR_line_MHz": 11.1}, "N": {"Vzz_1e21_V_per_m2": 1.86, "asymmetry": 0.31, "isotope": "14N", "quadrupole_coupling_size_MHz": 0.919, "highest_NQR_line_MHz": 0.759}}}, "ground_state": {"method": "r²SCAN+rVV10", "program": "dft", "energy_above_hull_meV_per_atom": 53, "magnetic_order": "none"}, "notes_on_the_results": {"notes": ["By Löwdin's projections in the DFT code, Au's d orbitals hold 9.74 electrons, and dxy + dx²−y² − (dxz + dyz)/2 − dz² is +0.02, with z along the axis of Vzz. These counts move charge from anions to cations, so they compare only between sites with like neighbours, and to about 0.03 electron. A positive imbalance makes Vzz more positive, but uneven p orbitals, which aren't counted, often outweigh it.", "The gradient at Au is less sure than the known error says. Those of linear gold(I) were 11 to 38% too small, and those of square-planar gold(III) up to 1.9 mm/s off, most of all where the measured one is near zero.", "At Ba1, Ba2, Zn and N, a coarser mesh of k-points may change the gradient by up to a quarter, or by 0.04 × 10²¹ V/m² where it is small."]}, "run_times": {"this_property": ["r²SCAN+rVV10 single point with electric field gradients (10 atoms, 1,540 k-points): 44 s on 16 vCPUs (Intel Xeon).", "r²SCAN+rVV10 single point with electric field gradients on a coarser k-mesh as a check (10 atoms, 700 k-points): 70 s on 4 vCPUs (Intel Xeon).", "r²SCAN+rVV10 single point (10 atoms, 336 k-points): 20 s on 16 vCPUs (AMD EPYC).", "Together these used 22 vCPU-minutes."]}}